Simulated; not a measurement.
{"formula": "Ba2GaRuO6", "space_group": "Fm-3m", "property": "orbital make-up of the electronic states", "method": {"name": "r²SCAN, with Löwdin's projections of the states", "program": "our DFT code", "known_error": "In our tests on 61 crystals, our DFT code and VASP agreed within 0.05 eV on a centre and 1 point on a share nine times in ten, but another choice of orbitals often changes a share by 10 to 60% of itself, and typically moves a centre by 0.1 eV, or by 0.3 for an early metal's d and 0.7 for a metal's p."}, "notes": ["Our DFT code projects the states on free atoms' orbitals, made orthogonal by Löwdin's method, and our own script averages over energy, so counts and shares are approximate.", "A shell's centre is the mean energy of the middle 80% of its filled states, over all its element's atoms, and its marks are the means around their 10% and 90% points. Its count includes its share of the bonds, so a formally empty shell has one too.", "What a shell has below the lowest energy that is counted, as in the 2s bands of N, O and F, is left out, so its count can be short.", "Energies are from the valence-band top, and states are counted down to −12 eV, or −17 for Ba 5p and Ga 4s. A shell may have gaps between its marks, so its centre is a mean and needn't be a level. Weight in a distant band can pull a mark far out, and the centre too.", "The shares of the highest filled and the lowest empty state are means over any states that are degenerate with them. Those within 0.3 eV can differ, since a flatter band nearby can outweigh that state.", "The rest of the states lies in shells that aren't named, such as most elements' outer s, or in no orbital, as between the atoms. Most metals' empty p shells aren't projected on, so their neighbours' counts and shares take in part of that weight.", "The empty d shell of Ba is projected on for the shares, and not for the counts.", "The d shell of Ba is wide enough to take in part of the neighbours' states, so its weight in the filled states can be too high.", "These states are calculated without spin–orbit coupling, which would split Ba 5p.", "The remaining notes are on the crystal's structure and ground state.", "r²SCAN can choose the wrong magnetic order, or give one to a crystal that really has none."], "caution": "The crystal's structure or ground state is in some doubt; see the notes after the results.", "values": {"filled_shells": {"Ba 5p": {"electrons_per_atom": 5.9, "centre_eV": -10.57, "lower_mark_eV": -11.0, "upper_mark_eV": -8.5}, "Ga 4s": {"electrons_per_atom": 0.5, "centre_eV": -7.13, "lower_mark_eV": -7.6, "upper_mark_eV": -4.8}, "Ga 4p": {"electrons_per_atom": 0.7, "centre_eV": -4.82, "lower_mark_eV": -7.8, "upper_mark_eV": -2.1}, "Ru 4d": {"electrons_per_atom": 5.7, "centre_eV": -4.16, "lower_mark_eV": -6.3, "upper_mark_eV": -0.4}, "O 2p": {"electrons_per_atom": 5.1, "centre_eV": -2.67, "lower_mark_eV": -5.9, "upper_mark_eV": -0.9}}, "shares_within_0.3_eV_of_the_valence_band_top_percent": {"O 2p": 60, "Ru 4d": 34, "Ba 5d": 3, "the rest": 3}, "shares_within_0.3_eV_of_the_conduction_band_bottom_percent": {"Ru 4d": 61, "O 2p": 32, "Ba 5d": 4, "Ga 4p": 1, "the rest": 3}, "shares_of_the_highest_filled_state_percent": {"O 2p": 61, "Ru 4d": 35, "Ba 5d": 2, "the rest": 2}, "shares_of_the_lowest_empty_state_percent": {"Ru 4d": 64, "O 2p": 27, "Ba 5d": 5, "the rest": 4}}, "structure": {"cell": {"a": 7.984}, "sites": [["Ba", "8c", 0.25, 0.25, 0.25], ["Ga", "4a", 0, 0, 0], ["Ru", "4b", 0.5, 0.5, 0.5], ["O", "24e", 0.2524, 0, 0]], "relaxed_in": "r²SCAN", "starting_structure": "a calculated one from the Alexandria database"}, "ground_state": {"method": "r²SCAN", "program": "our DFT code", "energy_above_hull_meV_per_atom": 8, "magnetic_order": "antiferromagnetic"}, "notes_on_the_results": {"notes": ["The highest energy at which Ba 5p holds most of the states is −10.19 eV, and the next band begins 2.30 eV above that.", "The remaining notes are on the crystal's structure and ground state.", "Without a U, the gap in r²SCAN of a compound with moments on an open d shell can be several times too narrow.", "The ground state leaves out spin–orbit coupling, which is strong on Ru, and can change or remove the moments, and with them the order and any gap."]}, "run_times": {"this_property": ["Our DFT code, r²SCAN single point with density of states, 2 runs (20 atoms, 100 k-points, 700-point k-mesh for the density of states, spin-polarised): 39 to 48 s each on 16 vCPUs (AMD EPYC).", "Of these, the runs added for the analysis of the shells (methods run: r²SCAN) used 13 vCPU-minutes.", "Of these, the runs added for the analysis of the band edges (methods run: r²SCAN) used 10 vCPU-minutes.", "A calculation may also rest on runs that weren't added for it."]}}